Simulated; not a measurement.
{"formula": "C10H10Br2O2", "space_group": "Cc", "property": "electric field gradients and quadrupole couplings", "method": {"name": "r²SCAN+rVV10", "program": "dft", "known_error": "In our tests on 74 crystals, 83 quadrupole couplings of various elements lay typically 10% from the measured ones, and within 25% four times in five, though small ones can be far off."}, "notes": ["The gradients are for atoms at rest. Vzz is the tensor's principal value of largest size. A coupling is the size of eQVzz/h, for the isotope's tabulated quadrupole moment Q (Stone, IAEA, INDC(NDS)-0833, 2021). A site's number counts its element's sites in the structure's order.", "Our tests had no ²H. Where water or a CH₃, NH₃ or NH₄ group turns, a measured coupling is an average, and can be far smaller."], "caution": "Some of these results are doubtful; see the notes after them.", "structure": {"cell": {"a": 5.243, "b": 17.959, "c": 11.237, "beta": 102.6}, "sites": [["C", "4a", 0, 0.0201, 0], ["C", "4a", 0.0523, 0.2687, 0.4535], ["C", "4a", 0.0431, 0.0981, 0.3897], ["C", "4a", 0.0551, 0.0999, 0.0293], ["C", "4a", 0.0971, 0.0185, 0.4173], ["C", "4a", 0.172, 0.272, 0.7887], ["C", "4a", 0.2791, 0.3993, 0.042], ["C", "4a", 0.3086, 0.2808, 0.9232], ["C", "4a", 0.3236, 0.4802, 0.0663], ["C", "4a", 0.3683, 0.3611, 0.9562], ["H", "4a", 0.0235, 0.1327, 0.9454], ["H", "4a", -0.0019, 0.3069, 0.7643], ["H", "4a", 0.1509, 0.2638, 0.549], ["H", "4a", 0.1126, 0.2139, 0.7716], ["H", "4a", 0.1898, 0.2542, 0.3972], ["H", "4a", 0.1739, 0.262, 0.9787], ["H", "4a", 0.2599, 0.1066, 0.0762], ["H", "4a", 0.3064, 0.2865, 0.7309], ["H", "4a", 0.4326, 0.3796, 0.5886], ["H", "4a", 0.4941, 0.1732, 0.9359], ["O", "4a", 0.1433, 0.1305, 0.3163], ["O", "4a", 0.2162, 0.4865, 0.6361], ["Br", "4a", 0.0743, 0.3539, 0.1415], ["Br", "4a", 0.3183, 0.0262, 0.8264]], "relaxed_in": "r²SCAN+rVV10", "starting_structure": "a measured one from the Crystallography Open Database"}, "values": {"sites": {"C1": {"Vzz_1e21_V_per_m2": 3.05, "asymmetry": 0.46}, "C2": {"Vzz_1e21_V_per_m2": 1.04, "asymmetry": 0.17}, "C3": {"Vzz_1e21_V_per_m2": 4.09, "asymmetry": 0.01}, "C4": {"Vzz_1e21_V_per_m2": 1.3, "asymmetry": 0.67}, "C5": {"Vzz_1e21_V_per_m2": -3.21, "asymmetry": 0.59}, "C6": {"Vzz_1e21_V_per_m2": 1.08, "asymmetry": 0.39}, "C7": {"Vzz_1e21_V_per_m2": -3.29, "asymmetry": 0.67}, "C8": {"Vzz_1e21_V_per_m2": 1.19, "asymmetry": 0.94}, "C9": {"Vzz_1e21_V_per_m2": 4.12, "asymmetry": 0.09}, "C10": {"Vzz_1e21_V_per_m2": 3.04, "asymmetry": 0.48}, "H1": {"Vzz_1e21_V_per_m2": 2.79, "asymmetry": 0.04, "isotope": "2H", "quadrupole_coupling_size_MHz": 0.193, "highest_NQR_line_MHz": 0.147}, "H2": {"Vzz_1e21_V_per_m2": 2.75, "asymmetry": 0.03, "isotope": "2H", "quadrupole_coupling_size_MHz": 0.19, "highest_NQR_line_MHz": 0.144}, "H3": {"Vzz_1e21_V_per_m2": 2.86, "asymmetry": 0.04, "isotope": "2H", "quadrupole_coupling_size_MHz": 0.198, "highest_NQR_line_MHz": 0.15}, "H4": {"Vzz_1e21_V_per_m2": 2.78, "asymmetry": 0.03, "isotope": "2H", "quadrupole_coupling_size_MHz": 0.192, "highest_NQR_line_MHz": 0.146}, "H5": {"Vzz_1e21_V_per_m2": 2.8, "asymmetry": 0.02, "isotope": "2H", "quadrupole_coupling_size_MHz": 0.194, "highest_NQR_line_MHz": 0.146}, "H6": {"Vzz_1e21_V_per_m2": 2.67, "asymmetry": 0.04, "isotope": "2H", "quadrupole_coupling_size_MHz": 0.185, "highest_NQR_line_MHz": 0.14}, "H7": {"Vzz_1e21_V_per_m2": 2.74, "asymmetry": 0.04, "isotope": "2H", "quadrupole_coupling_size_MHz": 0.189, "highest_NQR_line_MHz": 0.144}, "H8": {"Vzz_1e21_V_per_m2": 2.82, "asymmetry": 0.02, "isotope": "2H", "quadrupole_coupling_size_MHz": 0.195, "highest_NQR_line_MHz": 0.147}, "H9": {"Vzz_1e21_V_per_m2": 2.82, "asymmetry": 0.03, "isotope": "2H", "quadrupole_coupling_size_MHz": 0.195, "highest_NQR_line_MHz": 0.148}, "H10": {"Vzz_1e21_V_per_m2": 2.77, "asymmetry": 0.03, "isotope": "2H", "quadrupole_coupling_size_MHz": 0.192, "highest_NQR_line_MHz": 0.145}, "O1": {"Vzz_1e21_V_per_m2": -19.2, "asymmetry": 0.38, "isotope": "17O", "quadrupole_coupling_size_MHz": 11.9, "highest_NQR_line_MHz": 3.48}, "O2": {"Vzz_1e21_V_per_m2": -18.9, "asymmetry": 0.37, "isotope": "17O", "quadrupole_coupling_size_MHz": 11.7, "highest_NQR_line_MHz": 3.42}, "Br1": {"Vzz_1e21_V_per_m2": 74.5, "asymmetry": 0.2, "Vzz_axis": "towards a neighbouring C", "isotope": "79Br", "quadrupole_coupling_size_MHz": 556, "highest_NQR_line_MHz": 280}, "Br2": {"Vzz_1e21_V_per_m2": 75.2, "asymmetry": 0.25, "Vzz_axis": "towards a neighbouring C", "isotope": "79Br", "quadrupole_coupling_size_MHz": 561, "highest_NQR_line_MHz": 284}}}, "ground_state": {"method": "r²SCAN+rVV10", "program": "dft", "energy_above_hull_meV_per_atom": 245, "magnetic_order": "none"}, "notes_on_the_results": {"notes": ["By Löwdin's projections, Br1's p orbital along the axis of Vzz holds 1.20 electrons, and the two across it 1.92 each on average; Br2's p orbital along the axis of Vzz holds 1.18 electrons, and the two across it 1.92 each on average. These counts move charge from anions to cations, so they compare only between sites with like neighbours, and to about 0.03 electron. In our tests such counts followed large changes of a gradient, but not always those of about 10%.", "Where the asymmetry is near 1, Vzz's sign and axis say little.", "The remaining notes are on the crystal's structure and ground state.", "Its volume ends 9% smaller than in the measured structure from which it began. The calculation leaves out thermal and zero-point expansion.", "In our tests on crystals of molecules, so narrow a gap in r²SCAN+rVV10 was typically 25 to 40% narrower than HSE06's, which may itself be too narrow."]}, "run_times": {"this_property": ["r²SCAN+rVV10 single point with electric field gradients (48 atoms, 108 k-points): 34 s on 16 vCPUs (AMD EPYC).", "r²SCAN+rVV10 single point (48 atoms, 108 k-points): 55 s on 16 vCPUs (AMD EPYC).", "Together these used 24 vCPU-minutes."]}}